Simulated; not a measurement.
{"formula": "KLiO", "space_group": "Cmce", "property": "band gap", "method": {"name": "HSE06, without phonons or spin–orbit coupling, but for the values that name the coupling", "program": "dft", "known_error": "In our tests on four oxides of alkali or alkaline-earth metals to which it gave over 4 eV, HSE06 was 1.0 to 1.7 eV narrower than the measured band gap."}, "notes": ["In hindsight, the tests on four oxides probably overstate HSE06's error by about a fifth, since for Li₂O and CaO they set its indirect gap against a measured one that is probably direct. With its direct gaps for those two, HSE06 is about 0.8 to 1.35 eV too narrow."], "values": {"band_gap_eV": 4.12, "gap_type": "direct", "valence_top_at": "Γ", "conduction_bottom_at": "Γ", "least_direct_gap_eV": 4.12, "band_gap_with_spin_orbit_eV": 4.11}, "structure": {"cell": {"a": 8.586, "b": 6.357, "c": 6.392}, "sites": [["K", "8d", 0.1771, 0, 0], ["Li", "8f", 0, 0.1249, 0.3739], ["O", "8f", 0, 0.1699, 0.6668]], "relaxed_in": "r²SCAN", "starting_structure": "a calculated one from the Materials Project"}, "ground_state": {"method": "r²SCAN", "program": "dft", "energy_above_hull_meV_per_atom": 8, "band_gap_eV": 3.25, "magnetic_order": "none"}, "notes_on_the_results": {"notes": ["The gap with spin–orbit coupling is HSE06's, less the 0.01 eV that the coupling takes from the gap in r²SCAN on this structure."]}, "run_times": {"this_property": ["HSE06 single point with band energies (12 atoms, 32 k-points, bands at 1 k-point): 14 s on 16 vCPUs (AMD EPYC).", "r²SCAN+SOC single point with band energies (12 atoms, 60 k-points, with a search for the band edges over many further k-points): 10 s on 16 vCPUs (AMD EPYC).", "Together these used 6.4 vCPU-minutes.", "Of these, the runs added for a study of the band edges with spin–orbit coupling (methods run: r²SCAN+SOC) used 2.7 vCPU-minutes.", "A calculation may also rest on runs that weren't added for it."]}}